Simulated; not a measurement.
{"formula": "LiPrGe2", "space_group": "Pnma", "property": "surface energy and work function", "of": {"face": "(0 0 1)", "termination": "Ge, with Li at 0.45 Å beneath it as cut"}, "method": {"name": "r²SCAN on a slab", "program": "our DFT code", "known_error": "In our r²SCAN tests, work functions were 0.2 eV too low on average and up to 0.7 (37 faces of 16 crystals), and five elements' mean surface energies within 21% of measurement; compounds' are untested."}, "notes": ["The surface stress is rough: in our test on one face of a metal, it went from 0.8 to 1.9 N/m with the mesh and the thickness.", "The cut breaks 19.2 Pr–Ge (3.16 to 3.42 Å), 6.4 Li–Ge (2.64 Å) and 6.4 Li–Li (3.10 Å) bonds per nm², for the two new faces together.", "The slab is bare and stoichiometric. A learned potential (PET-OMat) chose its cut and starting positions, from which r²SCAN relaxed it. A reconstruction may have been missed, and no other thickness was tried.", "The remaining notes are on the crystal's structure and ground state.", "Pr is calculated as trivalent, with its 4f electrons held in the core, so their moment and levels are left out. Its PAW file is pslibrary's, regenerated with an added f projector that was set by agreement with VASP."], "caution": "The crystal's structure or ground state is in some doubt; see the notes after the results.", "structure": {"cell": {"a": 7.866, "b": 3.965, "c": 10.774}, "sites": [["Li", "4c", 0.0081, 0.25, 0.1107], ["Pr", "4c", 0.3611, 0.25, 0.8651], ["Ge", "4c", 0.2795, 0.25, 0.5687], ["Ge", "4c", 0.342, 0.25, 0.1822]], "relaxed_in": "r²SCAN", "starting_structure": "a measured one from the Crystallography Open Database", "slab": {"atoms": 16, "thickness_A": 10.8, "surface_cell": {"a": 3.96, "b": 7.87, "gamma": 90.0}}}, "values": {"surface_energy_J_per_m2": 1.06, "work_function_eV": 3.53, "tensile_surface_stress_averaged_over_directions_N_per_m": -0.1, "outer_atoms_move_out_from_slab_middle_A": {"Ge": 0.12}}, "ground_state": {"method": "r²SCAN", "program": "our DFT code", "energy_above_hull_meV_per_atom": 0, "magnetic_order_without_4f_moments": "none"}, "notes_on_the_results": {"notes": ["Another cut of this face gives 1.05 J/m².", "The remaining notes are on the crystal's structure and ground state.", "Learned potentials relaxed some other structures of this formula and put them higher, and DFT didn't calculate them, so one may still be lower."]}, "run_times": {"this_property": ["The learned potential PET-OMat, first guess at the structure, which DFT may not use (16 atoms): 9 s on 4 vCPUs (Intel Xeon).", "The learned potential PET-OMat, screening and relaxations of candidate slabs, 3 runs (at most 112 atoms): from 48 s (1 face) to 3.6 min (14 faces) on 16 vCPUs (AMD EPYC), summing to 5.4 min.", "Our DFT code, r²SCAN relaxation in a fixed cell, 4 runs (cell with vacuum): from 22 s (16 atoms, 50 k-points, 6 steps) to 72 s (32 atoms, 40 k-points, 6 steps) on 16 vCPUs, summing to 3.0 min.", "Our DFT code, r²SCAN single point, 7 runs: from 18 s (16 atoms, 98 k-points, cell with vacuum) to 83 s (48 atoms, 42 k-points, cell with vacuum) on 16 vCPUs (Intel Xeon), summing to 4.7 min.", "Together these used 3.5 vCPU-hours.", "These runs were for 4 cuts of its faces together."]}}